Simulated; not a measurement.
{"material": "amorphous SiO₂/largely crystalline HfO₂ with an oxide layer of 50% B and 50% La", "family": "dipole layers between amorphous silica and largely crystalline hafnia", "design": {"dopant": "B", "codopant": "La", "share": 50}, "added_cations_1e14_per_cm2": {"B": 3.63, "La": 3.63}, "method": "Learned potentials made this structure. NEP89 quenched the two films, and PET-MAD relaxed them, and then, with every mass set to 25 u, melted the middle of the stack at 5000 K, held it at 3200 K for 4.5 ps, cooled it to 1400 K in 9 ps and then to 100 K, and relaxed it. r²SCAN at 500 eV (PAW, Γ point, dipole correction) then relaxed it for up to 12 steps, towards 0.12 eV/Å. Atoms tagged 0 stayed where the potentials put them, and those tagged 2 moved as one body. The undoped stacks' and crystalline oxides' values were calculated beforehand in the DFT code, with the same PAW files. A threshold shift is the vacuum step of a blank, which is the same stack with a layer of HfO₂, less this stack's.", "check_against_measurements": "This method missed its check: for six elements, differences between mean shifts were 0.32 V off, where 0.25 was allowed and predicting no change gives 0.44. That supports a large change's direction, and not its size. The other quantities are unchecked.", "limits": "There is no silicon channel, gate metal or fixed charge, and the layer was put at the interface by hand. The potentials have no explicit long-range electrostatics. PET-MAD's energies favour large dipoles more than r²SCAN's do, so it probably exaggerates differences between layers. The slab's free faces can set its gap. The melt's height is fixed by an assumed volume for each oxide, which the added thickness mostly repeats.", "note": "This is one small glass. Its step scatters from glass to glass by 0.6 to 1.2 V, depending on the layer, so only the mean of many is a prediction. A state's shares are as the DFT code divides it among the atoms, and another division would give other shares.", "zero_of_the_shifts": "The blank only adds HfO₂ to HfO₂, which should shift nothing, yet its vacuum step lies 0.26 ± 0.05 V from that of the stack with no layer, for an unknown cause. So the zero of these shifts is unsure by about that much, and those from the blank were mostly more negative than the measured ones.", "threshold_shift_of_all_cells_V": {"mean": -0.439, "standard_error": 0.071, "cells": 127, "mean_from_the_stack_with_no_layer": -0.179}, "r2SCAN": {"vacuum_step_hafnia_less_silica_eV": -1.06, "slab_gap_eV": 4.322, "highest_filled_state_shares": {"O": 0.95, "Si": 0.0, "Hf": 0.05, "La": 0.0, "B": 0.0}, "lowest_empty_state_shares": {"O": 0.36, "Si": 0.0, "Hf": 0.45, "La": 0.18, "B": 0.0}, "threshold_shift_V": -0.17, "largest_force_left_eV_per_angstrom": 0.119, "dopants": {"B": {"effective_coordination_number": 2.96, "oxygen_bond_angstrom": 1.374, "share_of_its_oxygens_on_Si": 0.27, "share_of_its_oxygens_on_Hf": 0.36}, "La": {"effective_coordination_number": 5.18, "oxygen_bond_angstrom": 2.421, "share_of_its_oxygens_on_Si": 0.13, "share_of_its_oxygens_on_Hf": 0.67}}, "Si_O_Si_bridges": 44, "oxygens_on_one_Si": 8, "O_O_bonds": 0}, "structure_from_the_learned_potentials": {"cell_angstrom": [10.5, 10.5, 29.0], "elements": "O Si O O Si Si O O O O O Si O Si O Si O O Si O O O O Si Si O Si O Si O Si O O O Si Si O O Si O O O Si O Si O Si Si Si O O O Si Si O O O Si O O O O O O O Si O O O O O O O O O Hf Hf O O O O O O O O Hf O O O O O O O Hf O O O O O O Hf Hf O O O O Hf O Hf Hf O O O Hf Hf O O O O Hf O O O Hf O Hf O O O Hf Hf Hf O Hf O Hf O Hf Hf Hf Hf O O Hf O La O O O O La La O B B O B B La O O O O O", "tags": "10000011001001100010110110111100101010111001000100110000111000100000101021221112222212211222121221111221111112211112122111212222222222111122111111111111111111111111", "positions_angstrom": [[8.306, 9.39, 9.652], [5.124, 1.172, 6.232], [5.323, 3.706, 8.57], [8.865, 1.651, 5.935], [7.66, 2.62, 6.454], [10.136, 1.412, 6.905], [10.409, 10.479, 11.74], [3.955, 0.583, 10.205], [8.237, 4.099, 6.202], [4.528, 6.225, 8.576], [3.057, 5.117, 16.816], [8.641, 9.618, 8.062], [7.549, 8.554, 5.21], [3.447, 1.717, 12.967], [2.063, 1.669, 16.574], [0.167, 6.698, 8.596], [8.772, 8.165, 7.36], [3.753, 8.69, 9.037], [2.999, 10.059, 9.404], [9.89, 0.076, 7.784], [9.665, 4.313, 10.042], [4.938, 1.246, 12.486], [0.75, 8.021, 7.8], [10.17, 5.483, 11.042], [1.391, 9.965, 11.919], [2.434, 0.303, 8.096], [7.15, 8.704, 10.58], [9.039, 5.813, 12.144], [2.135, 3.789, 10.965], [3.252, 4.36, 9.956], [5.025, 7.752, 8.621], [9.002, 6.321, 5.392], [6.236, 1.747, 10.263], [10.246, 2.674, 7.934], [9.222, 1.041, 11.919], [6.013, 2.256, 8.767], [2.367, 0.574, 12.627], [3.163, 4.462, 7.173], [10.172, 2.832, 9.605], [1.128, 4.944, 11.625], [5.962, 9.675, 11.168], [3.552, 1.296, 5.852], [1.809, 5.321, 6.871], [2.906, 3.133, 12.27], [9.44, 5.14, 6.42], [1.423, 5.681, 8.424], [2.34, 0.419, 6.486], [9.561, 1.281, 14.737], [8.935, 7.883, 5.752], [7.305, 10.165, 7.338], [1.856, 9.61, 10.419], [7.889, 0.275, 12.309], [4.047, 4.688, 8.565], [1.264, 8.144, 6.251], [5.156, 1.198, 7.87], [0.493, 4.634, 6.15], [6.281, 7.727, 9.63], [5.335, 0.66, 11.039], [9.233, 1.839, 10.472], [9.471, 5.82, 7.898], [0.996, 1.225, 6.08], [10.416, 8.448, 5.347], [9.629, 1.962, 13.237], [2.024, 6.709, 6.004], [6.22, 2.295, 5.742], [6.49, 9.203, 6.289], [7.465, 2.416, 8.058], [5.609, 8.139, 7.145], [10.358, 6.858, 10.165], [2.268, 9.375, 5.964], [1.212, 2.711, 10.177], [5.518, 10.246, 5.555], [4.44, 5.109, 23.74], [2.522, 0.028, 19.211], [6.925, 10.358, 21.972], [8.4, 3.358, 23.359], [1.777, 4.993, 18.344], [5.305, 1.572, 20.057], [0.794, 6.849, 17.829], [1.675, 3.355, 21.973], [4.442, 8.607, 23.736], [6.922, 3.359, 21.976], [9.647, 3.367, 21.772], [4.443, 1.608, 23.737], [5.738, 5.113, 20.098], [5.81, 5.109, 22.266], [4.4, 10.36, 21.779], [9.84, 7.594, 15.14], [0.218, 3.292, 17.91], [1.675, 6.855, 21.975], [2.0, 1.603, 23.787], [9.695, 1.61, 23.725], [8.361, 7.571, 17.706], [0.561, 5.106, 22.258], [7.018, 9.27, 16.6], [7.254, 8.609, 23.787], [1.999, 5.103, 23.788], [2.256, 9.317, 16.355], [5.534, 8.675, 20.138], [0.301, 1.626, 20.147], [0.989, 8.619, 14.775], [0.564, 8.604, 22.256], [4.396, 6.86, 21.781], [5.549, 6.65, 17.875], [8.017, 5.147, 16.391], [0.162, 10.393, 18.029], [9.486, 10.449, 19.68], [10.484, 10.454, 14.804], [9.55, 6.401, 16.614], [0.565, 1.604, 22.255], [7.255, 1.607, 23.786], [4.74, 0.369, 17.594], [8.479, 1.737, 19.148], [4.446, 10.275, 19.566], [1.478, 1.533, 18.389], [2.0, 8.606, 23.787], [0.341, 8.829, 20.076], [6.924, 6.858, 21.977], [1.677, 10.356, 21.97], [3.513, 0.452, 15.971], [1.407, 8.679, 12.869], [9.988, 2.466, 15.796], [9.693, 5.11, 23.732], [9.547, 3.457, 19.734], [9.695, 8.607, 23.727], [8.401, 6.856, 23.36], [4.395, 3.364, 21.781], [9.647, 6.859, 21.771], [7.253, 5.108, 23.79], [3.145, 3.354, 23.365], [8.401, 10.357, 23.357], [5.812, 1.608, 22.265], [9.65, 10.359, 21.771], [3.147, 10.354, 23.363], [3.26, 5.382, 19.588], [4.536, 3.476, 19.616], [7.711, 7.806, 11.829], [4.612, 6.879, 19.643], [3.147, 6.854, 23.365], [5.813, 8.609, 22.265], [1.432, 8.742, 18.416], [4.664, 9.734, 14.891], [0.538, 4.803, 20.051], [6.839, 5.116, 17.95], [7.89, 9.683, 18.717], [2.633, 4.734, 14.689], [0.339, 4.714, 16.093], [3.339, 8.172, 18.746], [3.607, 2.0, 14.538], [8.343, 4.827, 19.141], [7.054, 1.179, 17.395], [4.303, 7.529, 15.94], [6.779, 5.812, 12.826], [10.476, 3.471, 16.515], [5.916, 6.246, 13.842], [4.785, 5.589, 14.243], [7.83, 6.469, 12.262], [7.733, 8.784, 17.636], [6.903, 9.628, 14.099], [6.222, 7.415, 14.477], [2.731, 3.024, 18.93], [5.797, 3.407, 17.99], [2.255, 7.01, 14.884], [8.033, 0.962, 15.238]]}, "structure_after_r2SCAN": {"cell_angstrom": [10.5, 10.5, 29.0], "elements": "O Si O O Si Si O O O O O Si O Si O Si O O Si O O O O Si Si O Si O Si O Si O O O Si Si O O Si O O O Si O Si O Si Si Si O O O Si Si O O O Si O O O O O O O Si O O O O O O O O O Hf Hf O O O O O O O O Hf O O O O O O O Hf O O O O O O Hf Hf O O O O Hf O Hf Hf O O O Hf Hf O O O O Hf O O O Hf O Hf O O O Hf Hf Hf O Hf O Hf O Hf Hf Hf Hf O O Hf O La O O O O La La O B B O B B La O O O O O", "tags": "10000011001001100010110110111100101010111001000100110000111000100000101021221112222212211222121221111221111112211112122111212222222222111122111111111111111111111111", "positions_angstrom": [[8.302, 9.411, 9.65], [5.124, 1.172, 6.232], [5.323, 3.706, 8.57], [8.865, 1.651, 5.935], [7.66, 2.62, 6.454], [10.136, 1.412, 6.905], [10.376, 10.579, 11.72], [3.979, 0.573, 10.196], [8.237, 4.099, 6.202], [4.528, 6.225, 8.576], [3.05, 5.401, 16.778], [8.641, 9.618, 8.062], [7.549, 8.554, 5.21], [3.44, 1.819, 12.93], [2.098, 1.993, 16.542], [0.167, 6.698, 8.596], [8.772, 8.165, 7.36], [3.753, 8.69, 9.037], [3.005, 10.064, 9.402], [9.89, 0.076, 7.784], [9.666, 4.356, 10.03], [4.923, 1.308, 12.466], [0.75, 8.021, 7.8], [10.159, 5.521, 11.038], [1.365, 10.083, 11.89], [2.434, 0.303, 8.096], [7.154, 8.72, 10.58], [9.05, 5.841, 12.16], [2.119, 3.842, 10.944], [3.241, 4.391, 9.941], [5.025, 7.752, 8.621], [9.002, 6.321, 5.392], [6.247, 1.753, 10.257], [10.246, 2.674, 7.934], [9.207, 1.161, 11.898], [6.013, 2.256, 8.767], [2.338, 0.704, 12.58], [3.163, 4.462, 7.173], [10.166, 2.872, 9.59], [1.127, 5.001, 11.604], [5.992, 9.705, 11.195], [3.552, 1.296, 5.852], [1.809, 5.321, 6.871], [2.918, 3.226, 12.233], [9.44, 5.14, 6.42], [1.423, 5.681, 8.424], [2.34, 0.419, 6.486], [9.59, 1.531, 14.686], [8.935, 7.883, 5.752], [7.305, 10.165, 7.338], [1.833, 9.677, 10.405], [7.872, 0.425, 12.326], [4.047, 4.688, 8.565], [1.264, 8.144, 6.251], [5.156, 1.198, 7.87], [0.493, 4.634, 6.15], [6.272, 7.751, 9.639], [5.346, 0.678, 11.045], [9.2, 1.893, 10.424], [9.471, 5.82, 7.898], [0.996, 1.225, 6.08], [10.416, 8.448, 5.347], [9.647, 2.146, 13.153], [2.024, 6.709, 6.004], [6.22, 2.295, 5.742], [6.49, 9.203, 6.289], [7.465, 2.416, 8.058], [5.609, 8.139, 7.145], [10.345, 6.889, 10.154], [2.268, 9.375, 5.964], [1.2, 2.752, 10.176], [5.518, 10.246, 5.555], [4.419, 5.484, 23.688], [2.516, 0.373, 19.154], [6.903, 10.733, 21.92], [8.378, 3.733, 23.307], [1.779, 5.331, 18.321], [5.289, 1.938, 20.014], [0.78, 7.181, 17.78], [1.654, 3.73, 21.921], [4.421, 8.982, 23.684], [6.9, 3.734, 21.924], [9.626, 3.742, 21.72], [4.422, 1.983, 23.685], [5.731, 5.477, 20.044], [5.788, 5.484, 22.215], [4.379, 10.735, 21.728], [9.789, 7.858, 15.103], [0.18, 3.603, 17.836], [1.654, 7.23, 21.924], [1.979, 1.978, 23.735], [9.673, 1.985, 23.673], [8.34, 7.87, 17.67], [0.54, 5.48, 22.206], [7.012, 9.584, 16.576], [7.233, 8.984, 23.736], [1.978, 5.478, 23.736], [2.22, 9.583, 16.318], [5.523, 9.042, 20.088], [0.294, 1.983, 20.098], [0.969, 8.831, 14.752], [0.543, 8.979, 22.204], [4.375, 7.235, 21.729], [5.53, 6.981, 17.823], [8.024, 5.412, 16.394], [0.161, 10.739, 17.984], [9.486, 10.8, 19.632], [10.51, 10.703, 14.764], [9.54, 6.688, 16.596], [0.544, 1.979, 22.203], [7.234, 1.982, 23.734], [4.76, 0.701, 17.558], [8.47, 2.082, 19.087], [4.435, 10.641, 19.529], [1.471, 1.886, 18.344], [1.979, 8.981, 23.735], [0.336, 9.188, 20.031], [6.902, 7.233, 21.925], [1.656, 10.73, 21.918], [3.496, 0.696, 15.97], [1.394, 8.814, 12.855], [10.052, 2.753, 15.686], [9.672, 5.485, 23.68], [9.54, 3.801, 19.683], [9.674, 8.982, 23.676], [8.379, 7.231, 23.308], [4.374, 3.738, 21.73], [9.626, 7.234, 21.719], [7.232, 5.483, 23.738], [3.124, 3.729, 23.314], [8.38, 10.731, 23.305], [5.791, 1.982, 22.213], [9.629, 10.734, 21.719], [3.126, 10.729, 23.311], [3.256, 5.74, 19.541], [4.526, 3.834, 19.565], [7.755, 7.837, 11.807], [4.609, 7.246, 19.59], [3.126, 7.229, 23.314], [5.792, 8.983, 22.213], [1.42, 9.081, 18.371], [4.627, 9.976, 14.884], [0.527, 5.145, 19.989], [6.832, 5.46, 17.942], [7.916, 10.0, 18.676], [2.617, 4.92, 14.671], [0.32, 5.017, 16.017], [3.316, 8.511, 18.706], [3.592, 2.16, 14.484], [8.333, 5.177, 19.141], [7.061, 1.509, 17.34], [4.245, 7.756, 15.901], [6.82, 5.917, 12.923], [10.467, 3.772, 16.436], [5.906, 6.422, 13.852], [4.751, 5.786, 14.217], [7.859, 6.53, 12.296], [7.733, 9.095, 17.608], [6.878, 9.833, 14.125], [6.19, 7.615, 14.452], [2.719, 3.372, 18.893], [5.797, 3.753, 17.95], [2.205, 7.218, 14.869], [8.064, 1.243, 15.197]]}, "run_times": ["melt and quench of 2 cells with the learned potential PET-MAD, 64 runs (164 atoms): 2,577 to 6,967 s each on 4 vCPUs (AMD EPYC, Intel Xeon).", "r²SCAN relaxation, 128 runs (164 atoms): 108 to 1,309 s each on 16 vCPUs (AMD EPYC, Intel Xeon).", "HSE06 single point, 4 runs (164 atoms): 462 to 639 s each on 16 vCPUs (AMD EPYC)."]}